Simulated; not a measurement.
{"property": "XPS core-level shifts at a defect", "host": "monoclinic HfO₂", "formula": "HfO2", "space_group": "P2_1/c", "defect": "Sc on a site of Hf next to an interstitial Li", "symbol": "Sc_Hf–Li_i(0)", "charge": 0, "series": ["Core-level shifts of Li in monoclinic HfO₂", "Core-level shifts of Sc in monoclinic HfO₂", "Core-level shifts of the host's atoms around a guest on a site of Hf next to an interstitial Li in monoclinic HfO₂"], "method": "Every value is calculated by DFT, and not measured, in the plane-wave PAW program VASP 6.6.1. The cell has 144 sites, on a lattice from r²SCAN in our DFT code, with one mean-value k-point, a cutoff of 410 eV and the PAW files Hf_sv_GW, Li_GW, O and Sc_sv. The start is the lowest state of this charge in an earlier search of many sites, shapes and spins, in r²SCAN and HSE06. Its relaxation is in the meta-GGA r²SCAN, as a closed shell. That state's bonds, charges and core levels are used to choose at most three atoms, within 5.5 Å of the defect. On that structure, r²SCAN, the screened hybrid HSE06 and the GGA PBEsol give each one's binding energy as the difference of two total energies (ΔSCF), without and with a whole core hole. Its electron leaves the cell, the valence electrons relax, and the atoms and the other core electrons are held. The hole has no spin, and there is no spin–orbit coupling. Such an energy holds a constant of the PAW file, so only its shift is given, from a reference in the same supercell. Our own code aligns each cell with the perfect one by its far atoms' core levels, and takes out the potential of a charged defect's images, as Kumagai and Oba's point charges (Phys. Rev. B 89, 195205) in the crystal's calculated static permittivity. Bader charges are from critic2, with the smooth valence density summed in the whole density's basins, so they can differ from all-electron ones. The warm-ups start from neutral atoms' density, which in a charged cell draws a harmless warning from VASP's mixer (BRMIX).", "definitions": "A positive shift is to a higher binding energy. It's that between two peaks of one sample, with one Fermi level, in the limit of few defects. A defect that moves the Fermi level also moves all the peaks together, which isn't counted. A charged defect's own potential is counted, with no screening by free carriers or by a nearby defect of the other sign. The initial-state part is from the Kohn–Sham core level in the ground state, and the screening part is the rest, which is negative where the electrons screen the hole better than at the reference. The final state is the one that an SCF with a closed shell reached, and there are no satellites, widths or intensities. Few atoms lie beside a dilute defect, so a shift doesn't show that its peak could be seen. A small v is a vacancy.", "lab_check": "This method missed its lab check, whose mark was a mean miss of 25%. On 36 shifts of a host's atom with one or two known bonds changed, r²SCAN's mean miss was 0.63 eV, or 56% of the measured shifts' mean size (59% in HSE06 and 52% in PBEsol). Of the 34 that were measured at 0.3 eV or more, it gave 33 the right sign and 1 almost no shift, but it gave the smaller shift of Si–H in silicon the wrong sign. All are lines of O, C, Si, Ge or As, so no metal's line was checked, and none was measured at a lone defect in a bulk crystal. They are of the same bond at a surface, at an interface or in a film, where its strain, screening and charge differ. Our shift was too large in 13 of the 14 where our defect was charged (mostly O–H), and too small in 15 of the 22 where it was neutral. On 6 shifts between two forms of a guest, mostly in heavily doped or implanted samples, r²SCAN's mean miss was 2.55 eV (89%), with every sign right. Most of that miss is from two shifts in SiO₂ between forms of opposite charge, which it made about 2.5 times too large.", "known_error": "In our tests in r²SCAN, a cell about twice as large moved 35 shifts at 16 charged defects by a mean 0.02 eV (1.5% of their mean size) and at most 0.08, and 12 shifts at 6 neutral ones by a mean 0.04 eV (6%) and at most 0.15, at a deep defect in silicon. A cutoff of 600 eV with harder PAW files for the light elements moved 20 shifts by a mean 0.01 eV (0.7%). Like atoms' core levels in the perfect cells differ by up to 0.04 eV, and mostly by under 0.01, so a shift of under 0.1 eV means little. Searching 61 defects again, with three times the random moves, found a lower state at 7 of their 183 stable charges (4%).", "lines": [{"line": "Li 1s", "atom": "Li1", "which": "the defect's own Li", "neighbours_in_r²SCAN": "5 O at 1.85 to 2.09 Å, 1 Sc at 2.36 Å and 1 Hf at 2.63 Å", "Bader_charge_in_r²SCAN_e": 0.83, "against": "the line of Li_Hf(-3) in the same crystal", "shift_eV": {"r²SCAN": 0.94, "HSE06": 0.91, "PBEsol": 0.8}, "agreement_between_methods": "The three methods agree on the sign. They span 0.14 eV, or 16% of their mean size.", "parts_in_r²SCAN_eV": {"initial_state": 1.61, "screening": -0.67}, "alignment_and_images_included_in_r²SCAN_eV": 0.66, "reference_sites_in_r²SCAN": [{"neighbours": "6 O at 1.94 to 2.52 Å", "Bader_charge_e": 0.89}]}, {"line": "Sc 2p", "atom": "Sc2", "which": "the defect's own Sc", "neighbours_in_r²SCAN": "7 O at 2.07 to 2.37 Å and 1 Li at 2.36 Å", "Bader_charge_in_r²SCAN_e": 2.07, "against": "the line of Sc_Hf(-1) in the same crystal", "shift_eV": {"r²SCAN": 0.14, "HSE06": 0.15, "PBEsol": 0.13}, "agreement_between_methods": "The three methods agree on the sign. They span 0.02 eV, or 14% of their mean size.", "parts_in_r²SCAN_eV": {"initial_state": 0.16, "screening": -0.02}, "alignment_and_images_included_in_r²SCAN_eV": 0.19, "reference_sites_in_r²SCAN": [{"neighbours": "7 O at 2.06 to 2.32 Å", "Bader_charge_e": 2.11}]}, {"line": "O 1s", "atom": "O9", "which": "the O whose bonds the defect changes most, or one of several such, which is on or near a site of its own, 2.1 Å from the nearest part of the defect", "neighbours_in_r²SCAN": "2 Hf at 2.05 to 2.12 Å, 1 Li at 2.09 Å and 1 Sc at 2.12 Å", "Bader_charge_in_r²SCAN_e": -1.33, "against": "the line of O on the same kind of site in the perfect crystal", "shift_eV": {"r²SCAN": -0.23, "HSE06": -0.23, "PBEsol": -0.22}, "shift_from_the_mean_line_of_all_its_sites_eV": {"r²SCAN": -0.47, "HSE06": -0.49, "PBEsol": -0.46}, "agreement_between_methods": "The three methods agree on the sign. They span 0.01 eV, or 4% of their mean size.", "parts_in_r²SCAN_eV": {"initial_state": -0.21, "screening": -0.02}, "alignment_and_images_included_in_r²SCAN_eV": -0.05, "reference_sites_in_r²SCAN": [{"share": 0.5, "neighbours": "4 Hf at 2.14 to 2.25 Å", "Bader_charge_e": -1.35, "shift_from_the_mean_eV": 0.24}, {"is_this_atom's": true, "share": 0.5, "neighbours": "3 Hf at 2.04 to 2.14 Å", "Bader_charge_e": -1.29, "shift_from_the_mean_eV": -0.24}]}], "structure_in_r²SCAN": {"shape": "One Li lies between the sites, with 5 O at 1.85 to 2.09 Å, 1 Sc at 2.36 Å and 1 Hf at 2.63 Å. One Sc lies on a 7-fold site of Hf, with 7 O at 2.07 to 2.37 Å and 1 Li at 2.36 Å. Those two atoms are 2.36 Å apart.", "largest_force_eV_per_Å": 0.02, "triplet_above_the_closed_shell_at_this_structure_and_k_point_eV": 4.69, "nearest_and_most_shifted_atoms": {"columns": "atom, x, y and z (Å from the defect's middle), Bader charge (e), and initial-state shift (eV; Hf 4f, Li 1s, O 1s and Sc 2p) from its own site in the perfect crystal, or for one of the defect's own atoms from its reference", "rows": ["Li1 -0.680 -0.245 0.930 +0.83 +1.61", "Sc2 0.681 0.245 -0.930 +2.07 +0.16", "O3 -1.599 -1.705 1.601 -1.34 +0.17", "O4 -1.039 0.783 2.527 -1.34 +0.12", "O5 -1.165 -0.852 -0.975 -1.33 -0.17", "O6 -0.181 0.888 -2.702 -1.29 -0.09", "O7 1.145 -1.224 0.689 -1.39 -0.12", "O8 2.208 1.375 -1.798 -1.35 -0.13", "O9 -0.613 1.634 0.019 -1.33 -0.21", "O10 1.684 -1.354 -1.978 -1.35 -0.05", "O11 1.760 1.292 0.901 -1.35 -0.26", "Hf12 -2.882 -0.234 2.372 +2.62 +0.10", "Hf13 0.142 -2.848 1.884 +2.64 +0.02", "Hf14 0.160 2.370 1.852 +2.64 +0.00", "O15 0.767 -1.352 3.283 -1.36 +0.00", "Hf16 -2.341 -2.384 -0.313 +2.64 +0.00", "O17 -3.859 1.315 3.526 -1.35 +0.14"]}, "references": {"Li_Hf(-3)": "One Li lies on a 7-fold site of Hf, with 6 O at 1.94 to 2.52 Å.", "Sc_Hf(-1)": "One Sc lies on a 7-fold site of Hf, with 7 O at 2.06 to 2.32 Å."}, "primitive_cell_Å": ["5.1136 0.0000 -0.0068", "0.0000 5.1816 0.0000", "-0.8647 0.0000 5.2237"], "supercell_matrix": [[-1, 2, -1], [1, 2, 1], [2, -1, -1]], "nearest_image_Å": 12.4}, "run_times": ["r²SCAN relaxation in VASP, with core levels and a triplet's single point, 3 runs (144 to 145 atoms): 683 to 758 s each on 16 vCPUs (AMD EPYC, Intel Xeon).", "r²SCAN relaxation of the perfect cell in VASP, with core levels and Bader charges (144 atoms): 341 s on 16 vCPUs (AMD EPYC).", "r²SCAN single point in VASP, and its Bader charges in critic2, 4 runs (144 to 145 atoms): 232 to 274 s each on 16 vCPUs (AMD EPYC, Intel Xeon).", "r²SCAN single points without a core hole and with each, in VASP, from a semilocal warm-up, 4 runs (144 to 145 atoms): 891 to 2,654 s each on 16 vCPUs (AMD EPYC).", "HSE06 single point without a core hole, in VASP, from a semilocal warm-up, 4 runs (144 to 145 atoms): 1,096 to 1,769 s each on 16 vCPUs (AMD EPYC, Intel Xeon).", "HSE06 single point with a core hole, in VASP, from a semilocal warm-up, 7 runs (144 to 145 atoms): 1,099 to 1,966 s each on 16 vCPUs (AMD EPYC, Intel Xeon).", "PBEsol single points without a core hole and with each, in VASP, from a semilocal warm-up, 4 runs (144 to 145 atoms): 310 to 1,068 s each on 16 vCPUs (AMD EPYC, Intel Xeon).", "PBEsol single point without a core hole, in VASP, from a semilocal warm-up (144 atoms): 222 s on 16 vCPUs (AMD EPYC)."]}